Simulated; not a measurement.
{"formula": "Cs8Ir3O8", "space_group": "C2/m", "property": "magnetic ground state among collinear orders", "method": {"name": "r²SCAN+rVV10", "program": "The DFT code, and the DFT code for spin–orbit coupling, in r²SCAN's locally collinear form", "known_error": "On oxides and halides that come out as metals without a U in our tests, it told rightly whether a magnet has a net moment or is an antiferromagnet in 25 of 44, and gave moments to 32 of 38 that have no magnetic order. Its competing phases and elements may have used any of our builds. Put on one zero, their energies agreed within 0.13 meV per atom in nine of ten, but about one magnetic run in fifty ended in another state."}, "notes": ["The moments are spins alone, and a site's is that within a sphere whose radius is about 0.4 of its atom's shortest bond. That holds only a third to three quarters of a 4d or 5d ion's spin.", "A label such as Ir1 counts that element's sites, in the structure's order.", "The values with spin–orbit coupling rest on a further run, with no atom moved and the spins started along c. All the others leave it out.", "The polarisation is averaged over about 0.1 eV.", "Without a U, r²SCAN+rVV10 can turn an insulating oxide or halide with moments into a metal.", "The magnetic orders were compared without spin–orbit coupling, which is strong on Ir, and can change which is lowest.", "r²SCAN+rVV10 can give a metal moments that are too large, or that the real one lacks, and can choose the wrong order."], "caution": "Some of these results are doubtful; see the notes after them.", "structure": {"cell": {"a": 21.01, "b": 6.007, "c": 8.419, "beta": 106.77}, "sites": [["Cs", "4i", 0.11, 0, 0.458], ["Cs", "4i", 0.1645, 0, 0.9478], ["Cs", "4i", 0.303, 0, 0.7256], ["Cs", "4i", 0.4808, 0, 0.2504], ["Ir", "2a", 0, 0, 0], ["Ir", "4i", 0.313, 0, 0.3008], ["O", "4i", 0.0179, 0, 0.8001], ["O", "4i", 0.2308, 0, 0.3337], ["O", "4i", 0.3243, 0, 0.0938], ["O", "4i", 0.3883, 0, 0.4801]], "relaxed_in": "r²SCAN+rVV10", "starting_structure": "a calculated one from the Alexandria database"}, "values": {"magnetic_order": "ferromagnetic", "kind_of_order_is_decided_in_this_method": false, "net_moment_μB_per_formula_unit": 1.0, "magnetisation_T": 0.023, "site_moments_μB": {"Ir1": 0.58, "Ir2": -0.08, "O1": 0.22, "O2": -0.05, "O3": -0.04}, "spin_polarisation_at_fermi_level_percent": 100, "whole_band_gap_of_the_insulating_spin_eV": 1.17, "with_spin_orbit": {"sizes_of_spin_moments_μB": {"Ir": {"from": 0.05, "to": 0.55}, "O": {"from": 0.01, "to": 0.22}}, "net_spin_moment_μB_per_formula_unit": 1.06}, "without_it_on_the_same_k_points": {"sizes_of_spin_moments_μB": {"Ir": {"from": 0.08, "to": 0.58}, "O": {"from": 0.0, "to": 0.22}}, "net_spin_moment_μB_per_formula_unit": 1.0}, "list_of_orders": [{"order": "parallel spins", "energy_meV_per_magnetic_atom": 0}, {"order": "spins opposed in none of the Ir1–Ir1 pairs at 6.01 Å, all at 8.42 Å and none at 10.93 Å", "energy_meV_per_magnetic_atom": 2.6}, {"order": "spins opposed in none of the Ir1–Ir1 pairs at 6.01 Å, all at 8.42 Å and all at 10.93 Å", "energy_meV_per_magnetic_atom": 4.1}, {"order": "spins opposed in none of the Ir1–Ir1 pairs at 6.01 Å, none at 8.42 Å and all at 10.93 Å", "energy_meV_per_magnetic_atom": 7.2}, {"order": "spins opposed in all of the Ir1–Ir1 pairs at 6.01 Å, all at 8.42 Å and half at 10.93 Å", "energy_meV_per_magnetic_atom": 19.3}]}, "ground_state": {"method": "r²SCAN+rVV10", "program": "The DFT code, and the DFT code for spin–orbit coupling, in r²SCAN's locally collinear form", "energy_above_hull_meV_per_atom": 96}, "notes_on_the_results": {"notes": ["By their coarse meshes of k-points, the list's energies can be several meV off.", "The magnetic order is undecided, since the lowest states are too close to rank with confidence. One of them has opposed spins and no net moment, and the values are for another.", "This is the lowest state found from eight collinear starts. The list's distances and energies, per magnetic atom, are from rougher runs with fewer k-points, on the structure relaxed from parallel spins. With the full k-points, and relaxed only where that promised a gain, the best other state lies 2.7 meV per magnetic atom higher. The list leaves out further states, from +15.2 up. The atoms that count as magnetic here are 1/3 of the Ir.", "It is a half-metal, with its gap in the minority spin.", "The spins' common axis was held where it started, and another may be lower in energy.", "With spin–orbit coupling, Ir's spin density can point many ways within each atom, and r²SCAN has no unique form for that. The run with it takes the locally collinear form, which follows the spin's direction at each point. The gap and Ir's spin can depend strongly on that choice, and on the code. The projected form, which is the DFT code's default and takes only the spin along one axis, tends to give narrower gaps, and the multicollinear form wider ones. None is known to be the most accurate.", "The integral of the spin density's size, whatever its direction, is 2.03 μB per formula unit with the coupling and 2.12 without it."]}}